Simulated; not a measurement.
{"film": "amorphous In–Ga oxide (In:Ga = 1:2)", "defect": "an added H₂ molecule", "series": "H₂ molecules in amorphous In–Ga oxide (In:Ga = 1:2), from site to site", "method": "Plane-wave PAW DFT in our DFT code, at the one k-point (¼, ¼, ¼) and at the film's own fixed lattice. r²SCAN found the structures, with the middle of a smooth cutoff at 330 eV in the searches and then at 540 eV. HSE06, DD-PBE0 and HISS are single points at those structures, at 510 eV. DD-PBE0 has 1/ε∞ = 0.284 of exact exchange, by the film's calculated ε∞, and HISS is a double range-separated hybrid. An even number of electrons was relaxed without spin, and then tested for a lower magnetic state in r²SCAN, but in the hybrids only at saddles with a narrow gap. \"HSE06, relaxed\" is no single point, but has each structure converged again in HSE06. At each charge DFT relaxed starting structures about the site, and for a full shell that stayed there a learned potential proposed more. The lowest form at the site was taken, which needn't be the lowest in the cell. Where hops were searched, it then settled, step by step, into any lower minimum that it reaches with its electrons kept, either over less than 0.2 eV or, if that minimum is no hop away, by a way no higher than its lowest hop. Values are for the settled form unless they say otherwise. Only intact H₂ was searched, and a split pair may lie lower. Its turning is treated as a harmonic vibration, which is crude in a wide void. A formation energy has the Fermi level at the conduction edge, counts O from ½O₂ and H from ½H₂ at rest, and has Kumagai and Oba's correction for a charge's images. A level (q/q′) is the Fermi level at which those charges tie. Levels are counted from the same method's conduction edge in the perfect cell, with its atoms at rest, so a negative one is in the gap and a positive one in the band. That edge is at Γ, from a 2×2×2 mesh. Electrons that spread over more than a quarter of the atoms are the band's, and give no value. Atoms' shares and charges, lengths and harmonic wavenumbers are r²SCAN's. A free energy adds the ideal gas and three modes for each atom that comes or goes, and no other change in the film's vibrations or edges. To see whether the glass itself had relaxed, each full shell's form was undone, with any missing O put back in the best of up to 25 holes. A form one hop away wasn't, and may include such a gain. It's the end of one of the lowest few hops, and others may end lower. In, Ga and Zn count as bonded to O within 2.65, 2.35 and 2.5 Å, and to H within 2.45, 2.2 and 2.25. A bond to O is broken or made if it passes that by 0.15 Å on both sides. Coordinates are in Å from the O, the vacant site, the H or the middle of two H.", "film's_making": "The film is modelled by 8 cubic, periodic and stoichiometric cells of 180 atoms, with no surface and no hydrogen of their own. A learned potential cooled each from a melt, at 10 K/ps from 1,900 to 700 K, at no pressure. r²SCAN relaxed the cells to zero pressure, though a cube keeps a shear stress of about 1 GPa, and aged them: it put a vacancy (neutral, and +2) or a proton at each O, or a hydride beside each metal atom, relaxed, undid that and relaxed again, and kept any form that was over 0.04 eV lower with no O–O or metal–metal bond. A wider search can still find lower ones. A sputtered or ALD film isn't made so, and its structure may differ.", "known_errors": "At 34 sites r²SCAN's search was repeated with twice the effort and another seed. Of their 60 forms, 49 kept their energy within 0.05 eV. Seven came out lower, by up to 0.4 eV (about 30% of r²SCAN's gap), and four higher, by up to 0.75. Forms in five compositions were relaxed again in cells eight times as large, in r²SCAN at the lower cutoff and with no new search. Some bare vacancies then gave their electrons to the band, and fell by 0.4 to 1.5 eV (30% of r²SCAN's gap or more), so the small cell can hold forms that a film wouldn't. They were all three neutral ones whose filled level lay within 0.3 eV of the conduction edge, three of 13 from there to 0.7, and seven of nine at +1 within 0.6, but none of 13 deeper forms. With electrons kept at the defect, 39 levels moved by 0.05 eV (root mean square; 4% of that gap), and 81 formation energies by 0.06, but 20 others, in which more than five atoms move over 0.5 Å, by 0.18 (15%). At the same structures, 16 r²SCAN levels differed in VASP by 0.04 eV, and 40 formation energies by 0.07 (root mean squares; 3 and 5% of the gap). From each method's conduction edge, 29 levels lay on average 0.57 eV higher in r²SCAN than in the RPA with G₀W₀'s edge, and 0.40 higher in HSE06 (19 and 14% of G₀W₀'s gap). DD-PBE0's and HISS's differed from the RPA's by 2 and 5% of it (root mean squares), though their gaps are 17% wider.", "lab_check": "We found no measured energy of H₂ in such a film, so that is unchecked. In crystalline ZnO, r²SCAN's harmonic H–H stretch was 1.4% under the one that measured lines imply.", "cell": {"atoms": "In24 Ga48 O108", "side_Å": 13.1, "film's_density_g/cm³": 5.82}, "site": "cell 4, site 116, an O that was chosen beside its cell's widest void", "cell's_gap_eV": {"r²SCAN": 1.86, "HSE06": 2.96, "DD-PBE0": 4.0, "HISS": 3.95, "HSE06, relaxed": 3.01}, "charges": [{"charge": "0", "starting_structures": "33, of which 8 went to another place or bonding", "hydrogen_is": "H₂", "hydrogen": [{"nearest_O_Å": 2.188, "other_H_Å": 0.744, "Bader_charge_e": 0.02}, {"nearest_O_Å": 2.409, "other_H_Å": 0.744, "Bader_charge_e": -0.04}], "from_the_chosen_site_Å": 2.3, "film's_change": {"furthest_move": "O by 0.22 Å"}, "atoms_within_3.5_Å_xyz": "H 0.06 0.36 0.09; H -0.06 -0.36 -0.09; O 2.04 -1.10 -1.01; O -0.28 2.48 0.48; O -2.70 -0.13 0.11; Ga -2.06 1.73 0.51; O -1.56 0.68 2.25; O -0.79 -2.60 -1.00; O 1.05 -1.60 2.18; Ga 2.30 -1.84 0.84; In -2.28 -1.36 -1.69; O -0.85 -0.50 -3.01; Ga 3.15 0.34 -0.70; O 2.61 1.98 -0.16; In 1.10 -1.12 -2.88; Ga -2.50 -0.90 1.94; O 0.54 2.44 -2.27", "H's_wavenumbers_cm⁻¹": [4345, 621, 476, 380, 345, 228], "formation_energy_eV": {"r²SCAN": 0.22, "HSE06": 0.34, "DD-PBE0": 0.32, "HISS": 0.28, "HSE06, relaxed": 0.34}, "to_add_for_a_free_energy_eV": {"for its H, against 0.05 bar of H₂": {"100 °C": 0.59, "250 °C": 0.8, "400 °C": 1.0}}}], "note_on_the_runs": "A run of rough relaxations has up to four, with the time of all and the steps of the longest.", "run_times": ["rough r²SCAN relaxations of a search, in our DFT code, 10 runs (180 to 182 atoms): 61 to 415 s each on 8 vCPUs (AMD EPYC).", "relaxations with a learned potential, and not DFT (182 atoms): 9 s on one shared H100.", "r²SCAN relaxation and single point, in our DFT code (182 atoms): 292 s on 8 vCPUs (Intel Xeon).", "single points in HSE06, DD-PBE0, HISS, with the search for lower states, in our DFT code (182 atoms): 48 s on one H100.", "HSE06 relaxation and single point, in our DFT code (182 atoms): 29 s on one H100.", "r²SCAN force constants by finite differences, in our DFT code (182 atoms): 532 s on 8 vCPUs (Intel Xeon).", "the molecule H₂ in each method, in our DFT code (2 atoms): 43 s on one H200.", "rough r²SCAN relaxations of a search, in our DFT code (180 atoms): 8 s on one H200.", "r²SCAN relaxation and single point, in our DFT code (180 atoms): 12 s on one H200.", "single points in HSE06, DD-PBE0, HISS, with the search for lower states, in our DFT code (180 atoms): 38 s on one H200.", "HSE06 relaxation and single point, in our DFT code (180 atoms): 19 s on one H200.", "single points in r²SCAN, HSE06, DD-PBE0, HISS, with the search for lower states, in our DFT code (180 atoms): 125 s on one H200.", "single points in HSE06, with the search for lower states, in our DFT code (180 atoms): 38 s on one H200."]}